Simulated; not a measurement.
{"formula": "C12H12F6N4Si", "space_group": "P-1", "property": "band gap", "method": {"name": "HSE06, without phonons or spin–orbit coupling, but for the values that name the coupling", "program": "dft", "known_error": "In our tests on crystals of molecules or rare-gas atoms, HSE06's gap was 2 to 4.6 eV narrower than our G₀W₀'s and 3.8 narrower than one measured band gap, though 0.3 above one edge of absorption."}, "notes": ["Coordinates of k are in the reciprocal axes of the conventional cell."], "values": {"band_gap_eV": 4.45, "gap_type": "indirect", "valence_top_at": "zone-boundary point k = (0.5, 0.5, 0)", "conduction_bottom_at": "zone-boundary point k = (0, 0, 0.5)", "least_direct_gap_eV": 4.54, "least_direct_gap_at": "zone-boundary point k = (0, 0, 0.5)", "band_gap_with_spin_orbit_eV": 4.45}, "structure": {"cell": {"a": 6.392, "b": 6.799, "c": 8.633, "alpha": 86.41, "beta": 71.95, "gamma": 61.34}, "sites": [["Si", "1a", 0, 0, 0], ["C", "2i", 0.0528, 0.608, 0.6027], ["C", "2i", 0.1097, 0.4775, 0.3306], ["C", "2i", 0.1633, 0.5835, 0.4337], ["C", "2i", 0.3191, 0.8554, 0.4375], ["C", "2i", 0.4901, 0.9006, 0.3266], ["C", "2i", 0.5006, 0.611, 0.2166], ["N", "2i", 0.3277, 0.6737, 0.366], ["N", "2i", 0.4008, 0.2529, 0.8077], ["H", "2i", 0.0904, 0.6928, 0.6842], ["H", "2i", 0.1894, 0.4646, 0.1989], ["H", "2i", 0.1921, 0.9353, 0.5581], ["H", "2i", 0.2567, 0.2613, 0.9081], ["H", "2i", 0.4423, 0.5332, 0.8642], ["H", "2i", 0.4575, 0.9715, 0.6716], ["F", "2i", 0.0063, 0.2454, 0.0296], ["F", "2i", 0.0183, 0.0451, 0.8029], ["F", "2i", 0.3175, 0.8535, 0.9431]], "relaxed_in": "r²SCAN+rVV10", "starting_structure": "a measured one from the Crystallography Open Database"}, "ground_state": {"method": "r²SCAN+rVV10", "program": "dft", "energy_above_hull_meV_per_atom": 191, "band_gap_eV": 3.68, "magnetic_order": "none"}, "notes_on_the_results": {"notes": ["Spin–orbit coupling doesn't change the gap in r²SCAN on this structure, and so is taken not to change HSE06's."]}, "run_times": {"this_property": ["HSE06 single point with band energies (35 atoms, 18 k-points, bands at 6 k-points): 15 s on 16 vCPUs (AMD EPYC).", "r²SCAN single point, 2 runs (35 atoms): 6 s (32 k-points) and 10 s (140 k-points) on 16 vCPUs (AMD EPYC).", "r²SCAN single point with band energies, 2 runs (35 atoms, 32 k-points): 9 s (bands at 46 k-points) and 17 s (bands at 155 k-points) on 16 vCPUs (AMD EPYC).", "r²SCAN+SOC single point with band energies (35 atoms, 32 k-points, with a search for the band edges over many further k-points): 20 s on 16 vCPUs (AMD EPYC).", "Together these used 21 vCPU-minutes.", "Of these, the runs added for a study of the band edges with spin–orbit coupling (methods run: r²SCAN, r²SCAN+SOC) used 17 vCPU-minutes.", "A calculation may also rest on runs that weren't added for it."]}}